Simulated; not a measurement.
{"film": "amorphous In–Ga–Zn oxide (In:Ga:Zn = 1:2:1)", "defect": "one added H", "method": "Plane-wave PAW DFT in VASP 6.6.1, with the potentials In_d, Ga_d_GW, Zn, O and H, at 450 eV, in a periodic amorphous cell of about 72 metal atoms, made self-consistent at the one k-point (¼, ¼, ¼). Each run begins with a rough one in PBEsol, which in a charged cell gives a BRMIX warning, as it starts from neutral atoms. Every run is a single point at a structure that r²SCAN relaxed in our DFT code, in a cell that a learned potential had quenched. A defect's structure is a minimum from a search about one site. It needn't be the lowest there, nor its charge the stable one. The cell has one defect for about 100 O, and a uniform background cancels any charge. Its O are matched to the perfect film's by the least movement, which also names any vacant site, and a distance from the defect is from the nearest of that site and its H. The O K edge is the absorption of X-rays by one O's 1s electron, in the dipole approximation, as the mean of three polarisations. The cell is made self-consistent, without spin, with a whole 1s electron or half of one taken from that O and from the cell, in the meta-GGA r²SCAN or LAK. With that density held, the empty levels are found at four special k-points. A line's energy is its level, plus the cost in total energy of the whole hole in the same functional, plus one constant for each method, which puts crystalline ZnO's highest peak at 537.6 eV, the median of seven published spectra, which span 1.1 eV. Lines are Gaussians, 1 eV wide at half height, and there are no vibrations or excitations of a second electron. Everything is for 528 to 548 eV. The edge is where the cross-section first reaches 0.25 Mb, the mean energy is weighted by it, and a peak is a maximum that stands out by 3% of the highest. An initial-state shift is the depth of r²SCAN's 1s level with no hole, less the mean in the perfect cell. For that, the levels of the half of the atoms that lie furthest from the defect are aligned with the perfect cell's. The O is the hydroxyl's, or at a vacancy the one within 4 Å whose level the vacancy changes most, up or down. It's compared with the O at the same site of the perfect film. A film's spectrum would be the mean over all its O. The initial-state shifts aren't corrected for the charged defect's periodic images or background. In, Ga and Zn count as bonded to O within 2.65, 2.35 and 2.5 Å, and to H within 2.45, 2.2 and 2.25, and H to O within 1.3.", "film's_making": "The film is modelled by 8 cubic, periodic and stoichiometric cells of 171 atoms, with no surface and no hydrogen of their own. A learned potential cooled each from a melt, at 10 K/ps from 1,900 to 700 K, at no pressure. r²SCAN relaxed the cells to zero pressure, though a cube keeps a shear stress of about 1 GPa, and aged them: it put a vacancy (neutral, and +2) or a proton at each O, or a hydride beside each metal atom, relaxed, undid that and relaxed again, and kept any form that was over 0.04 eV lower with no O–O or metal–metal bond. A wider search can still find lower ones. A sputtered or ALD film isn't made so, and its structure may differ.", "known_errors": "At three sites in r²SCAN with a whole hole, a 3×3×3 mesh in place of the four k-points changed the cross-section by 1% on average, and moved the edge and peaks by at most 0.1 eV, though a faint peak can come or go. No larger cell was tried, and no second code has repeated a spectrum.", "lab_check": "Six measured peaks of crystalline β-Ga₂O₃, In₂O₃ and Mg(OH)₂ were compared with our nearest ones. On the scale that we had fixed beforehand, from the highest peaks of ZnO and MgO, r²SCAN's with a whole hole were 1.0 eV off on average, or 30% of the peaks' spacing, which misses our bar of 15%. That matched different peaks of MgO, so after seeing the spectra we set the scale here on ZnO alone. On it the miss is 0.5 eV (15%) with a whole hole in either functional, which is no fresh test. Half a hole does as well on the oxides, but gives no separate first peak in the hydroxide. The heights weren't checked, and we found no measured spectrum of a film like these or of a defect.", "series": "O K edges: added H atoms in amorphous In–Ga–Zn oxide (In:Ga:Zn = 1:2:1)", "cell": {"name": "cell 8, site 91", "atoms_with_no_defect": "In18 Ga36 Zn18 O99", "side_Å": 12.93, "film's_density_g/cm³": 5.66}, "charge": "+1", "hydrogen_is": "a hydroxyl", "atoms_within_4_Å_of_the_defect_or_described_below,_by_their_numbers_in_this_cell,_xyz_in_Å": "H 171: 0.00 0.00 0.00; O 103: 0.32 -0.72 0.58; O 91: 0.76 1.68 -1.12; O 94: -1.98 1.26 0.64; Ga 52: 0.72 -2.33 -0.34; In 15: 1.49 0.26 2.21; O 134: 0.80 2.27 1.68; O 167: 0.75 -1.87 -2.15; In 6: 2.56 0.79 -1.29; Zn 55: -0.54 1.64 -2.49; Ga 53: -1.07 2.05 2.09; Zn 69: -1.20 -1.28 2.62; O 114: -0.47 0.43 3.11; O 76: 3.12 0.33 0.74; Zn 56: 0.40 3.26 -0.08; O 97: -1.71 0.06 -2.88; O 110: -0.77 -3.37 -0.11; Ga 46: -3.37 0.08 1.06; O 125: 2.26 -2.97 0.41; Zn 63: -0.89 -1.66 -3.32; O 124: -0.34 -2.91 2.48; Ga 37: -2.54 2.93 -0.26", "O": "atom 103", "is": "a hydroxyl's O", "neighbours_(and_how_many_O_each_metal_has)": "Ga at 1.89 Å (4 O), In at 2.23 Å (6 O); H at 0.975 Å", "from_the_defect_Å": 0.98, "in_the_perfect_film": "Ga at 1.82 Å (4 O), Zn at 2.03 Å (4 O), In at 2.11 Å (6 O)", "moved_from_there_Å": 0.16, "initial-state_shift_in_r²SCAN_eV": 1.02, "of_which_the_change_from_the_perfect_film_eV": 1.69, "absorption_in_the_perfect_film": {"cross-section_in_Mb_at_every_0.5_eV_from_528_eV": {"r²SCAN, whole hole": "0.00 0.00 0.00 0.00 0.01 0.03 0.08 0.17 0.29 0.49 0.77 0.96 0.91 0.68 0.63 0.72 0.71 0.77 0.89 0.96 0.92 0.81 0.72 0.69 0.65 0.56 0.43 0.37 0.37 0.39 0.41 0.41 0.38 0.36 0.34 0.33 0.31 0.29 0.25 0.24 0.25", "r²SCAN, half a hole": "0.00 0.00 0.00 0.01 0.02 0.06 0.12 0.19 0.29 0.43 0.64 0.86 0.84 0.74 0.75 0.71 0.72 0.82 0.94 1.05 1.09 1.04 1.01 1.02 0.92 0.71 0.56 0.51 0.50 0.52 0.54 0.51 0.47 0.44 0.41 0.39 0.37 0.32 0.28 0.29 0.31", "LAK, whole hole": "0.00 0.00 0.00 0.00 0.01 0.03 0.09 0.18 0.30 0.50 0.75 0.94 0.90 0.68 0.62 0.69 0.68 0.76 0.88 0.93 0.87 0.77 0.70 0.67 0.62 0.53 0.41 0.35 0.36 0.38 0.41 0.41 0.37 0.35 0.33 0.31 0.29 0.27 0.24 0.23 0.24"}, "peaks_in_eV_(and_Mb)": {"r²SCAN, whole hole": "533.6 (0.97), 537.6 (0.96), 543.2 (0.41)", "r²SCAN, half a hole": "533.7 (0.89), 537.9 (1.09), 542.9 (0.54)", "LAK, whole hole": "533.7 (0.97), 537.4 (0.93), 543.2 (0.41)"}, "edge_eV": {"r²SCAN, whole hole": 531.86, "r²SCAN, half a hole": 531.84, "LAK, whole hole": 531.81}, "mean_energy_eV": {"r²SCAN, whole hole": 538.38, "r²SCAN, half a hole": 538.75, "LAK, whole hole": 538.33}}, "absorption_with_the_defect": {"cross-section_in_Mb_at_every_0.5_eV_from_528_eV": {"r²SCAN, whole hole": "0.00 0.00 0.00 0.00 0.00 0.00 0.00 0.00 0.00 0.01 0.05 0.11 0.23 0.43 0.76 1.04 1.19 1.41 1.48 1.17 0.93 0.98 1.18 1.19 0.89 0.66 0.53 0.45 0.43 0.42 0.37 0.35 0.38 0.41 0.43 0.40 0.36 0.34 0.32 0.33 0.32", "r²SCAN, half a hole": "0.00 0.00 0.00 0.00 0.00 0.00 0.00 0.00 0.01 0.03 0.06 0.12 0.20 0.33 0.50 0.71 0.80 0.77 0.89 1.02 1.01 1.03 1.33 1.60 1.52 1.31 1.01 0.79 0.68 0.54 0.45 0.46 0.51 0.56 0.54 0.48 0.43 0.40 0.40 0.40 0.38", "LAK, whole hole": "0.00 0.00 0.00 0.00 0.00 0.00 0.00 0.00 0.00 0.01 0.05 0.11 0.23 0.42 0.74 1.07 1.33 1.52 1.42 1.05 0.84 0.89 1.09 1.15 0.88 0.66 0.54 0.45 0.43 0.43 0.39 0.35 0.36 0.39 0.41 0.40 0.36 0.34 0.32 0.31 0.31"}, "peaks_in_eV_(and_Mb)": {"r²SCAN, whole hole": "536.8 (1.50), 539.2 (1.24), 545.0 (0.43)", "r²SCAN, half a hole": "539.6 (1.60), 544.6 (0.57)", "LAK, whole hole": "536.6 (1.53), 539.3 (1.17), 545.1 (0.41)"}, "edge_eV": {"r²SCAN, whole hole": 534.07, "r²SCAN, half a hole": 534.23, "LAK, whole hole": 534.07}, "mean_energy_eV": {"r²SCAN, whole hole": 539.4, "r²SCAN, half a hole": 540.19, "LAK, whole hole": 539.38}}, "change_from_the_perfect_film_eV": {"edge": {"r²SCAN, whole hole": 2.21, "r²SCAN, half a hole": 2.4, "LAK, whole hole": 2.26}, "mean energy": {"r²SCAN, whole hole": 1.02, "r²SCAN, half a hole": 1.45, "LAK, whole hole": 1.05}}, "run_times": ["r²SCAN ground state, with core levels and field gradients, in VASP, 2 runs (171 to 172 atoms): 720 to 1,209 s each on 16 vCPUs (Intel Xeon).", "r²SCAN single point with a core hole, and its absorption at that density, in VASP, 2 runs (171 to 172 atoms): 1,811 to 2,382 s each on 16 vCPUs (AMD EPYC).", "r²SCAN single point with half a core hole, and its absorption at that density, in VASP, 2 runs (171 to 172 atoms): 2,405 to 2,892 s each on 16 vCPUs (AMD EPYC).", "LAK single point with a core hole, and its absorption at that density, in VASP, 2 runs (171 to 172 atoms): 2,491 to 2,718 s each on 16 vCPUs (AMD EPYC).", "LAK ground state, with core levels and field gradients, in VASP, 2 runs (171 to 172 atoms): 942 to 945 s each on 16 vCPUs (AMD EPYC)."]}